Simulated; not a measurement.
{"formula": "ZrPd3Al2", "space_group": "P4/mmm", "property": "Bader charges", "method": {"name": "r²SCAN, with Bader's analysis of the density", "program": "our DFT code", "known_error": "In our tests on over 100 crystals, our DFT code's and VASP's mean charges of an element differed by 0.01 e in the median, and by about 0.3 e at most, in perchlorates, where our DFT code's match a calculation with all the electrons."}, "notes": ["Sites are numbered by element in the order of the structure's list, and are given only where an element's atoms differ by 0.05 e or more.", "A Bader charge is not an oxidation state: in a salt it's usually smaller, and in an alloy it also counts how the atoms share the space.", "Our own script averages the atoms' charges, and gives any maximum of the density on a bond between two like atoms of a non-metal or metalloid to those atoms.", "Electrons between the atoms, as in an electride, count as an atom's unless the density has a maximum there."], "values": {"mean_charges_e": {"Zr": 1.28, "Pd": -1.66, "Al": 1.85}, "charges_of_unlike_sites_e": {"Pd1": -1.73, "Pd2": -1.63}, "mean_basin_volumes_Å3": {"Zr": 15.3, "Pd": 21.6, "Al": 6.4}}, "structure": {"cell": {"a": 3.034, "c": 10.073}, "sites": [["Zr", "1a", 0, 0, 0], ["Pd", "1d", 0.5, 0.5, 0.5], ["Pd", "2h", 0.5, 0.5, 0.2032], ["Al", "2g", 0, 0, 0.3456]], "relaxed_in": "r²SCAN", "starting_structure": "a calculated one from the Alexandria database"}, "ground_state": {"method": "r²SCAN", "program": "our DFT code", "energy_above_hull_meV_per_atom": 48, "magnetic_order": "none"}, "run_times": {"this_property": ["Our DFT code, r²SCAN single point with Bader charges (6 atoms, 972 k-points): 19 s on 4 vCPUs (AMD EPYC)."]}}